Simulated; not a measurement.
{"formula": "Na8CeSi6O18", "space_group": "R-3m", "property": "elastic stiffness", "method": {"name": "r²SCAN, from the stresses under strains of about 1% with the atoms relaxed, at 0 K", "program": "dft", "known_error": "In our tests of r²SCAN on semiconductors and insulators without moments, the bulk modulus was typically 6% from the measured one (167 crystals), and the shear modulus 4%, mostly too high (57)."}, "notes": ["The constants are the independent ones, in Voigt's notation, with x along a and y in the plane of a and b.", "The first three moduli are a polycrystal's, as Hill's means of Reuss's and Voigt's bounds, and they give the sound speeds and the Debye temperature. The hydrostatic bulk modulus is a single crystal's, in the limit of zero pressure. The minimum conductivity is Cahill's estimate of what vibrations alone would carry in the same solid fully disordered, at high temperature, and isn't the crystal's.", "An elastically stable crystal can still have unstable vibrations.", "The remaining notes are on the crystal's structure and ground state.", "The gap in r²SCAN is typically 20 to 30% too narrow, by our tests."], "structure": {"cell": {"a": 10.471, "c": 13.319}, "sites": [["Na", "6c", 0, 0, 0.2512], ["Na", "9d", 0.5, 0, 0.5], ["Na", "9e", 0.5, 0, 0], ["Ce", "3a", 0, 0, 0], ["Si", "18h", 0.1497, 0.8503, 0.5666], ["O", "18g", 0.2511, 0, 0.5], ["O", "18h", 0.0943, 0.9057, 0.1075], ["O", "18h", 0.1141, 0.8859, 0.675]], "relaxed_in": "r²SCAN", "starting_structure": "a measured one from the Crystallography Open Database"}, "values": {"bulk_modulus_GPa": 93.4, "shear_modulus_GPa": 42.4, "young_modulus_GPa": 110, "poisson_ratio": 0.3, "elastically_stable": true, "elastic_constants_GPa": {"C11": 158, "C12": 72.4, "C13": 58.5, "C33": 148, "C44": 39.1, "C14": 1.6}, "density_g_per_cm3": 3.07, "hydrostatic_bulk_modulus_GPa": 93.2, "bulk_modulus_bounds_GPa": [93.2, 93.7], "shear_modulus_bounds_GPa": [42.2, 42.6], "universal_anisotropy_index": 0.05, "bulk_over_shear_modulus": 2.21, "young_moduli_along_x_y_z_GPa": [117, 117, 118], "linear_compressibilities_along_x_y_z_per_TPa": [3.27, 3.27, 4.18], "longitudinal_sound_speed_km_per_s": 6.98, "transverse_sound_speed_km_per_s": 3.71, "mean_sound_speed_km_per_s": 4.15, "debye_temperature_K": 528, "minimum_lattice_thermal_conductivity_W_per_m_K": 1.5}, "ground_state": {"method": "r²SCAN", "program": "dft", "energy_above_hull_meV_per_atom": 12, "magnetic_order": "none"}, "run_times": {"this_property": ["r²SCAN relaxation in a fixed cell for the elastic constants, 5 runs (33 atoms, 54 k-points): from 16 s (4 steps) to 35 s (6 steps) on 16 vCPUs (AMD EPYC), summing to 2.2 min."]}}